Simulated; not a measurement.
{"formula": "Tl2BiScTe4", "space_group": "P2/m", "property": "orbital make-up of the electronic states", "method": {"name": "r²SCAN+rVV10, with Löwdin's projections of the states", "program": "our DFT code", "known_error": "In our tests on 61 crystals, our DFT code and VASP agreed within 0.05 eV on a centre and 1 point on a share nine times in ten, but another choice of orbitals often changes a share by 10 to 60% of itself, and typically moves a centre by 0.1 eV, or by 0.3 for an early metal's d and 0.7 for a metal's p."}, "notes": ["Our DFT code projects the states on free atoms' orbitals, made orthogonal by Löwdin's method, and our own script averages over energy, so counts and shares are approximate.", "A shell's centre is the mean energy of the middle 80% of its filled states, over all its element's atoms, and its marks are the means around their 10% and 90% points. Its count includes its share of the bonds, so a formally empty shell has one too.", "Energies are from the valence-band top, and states are counted down to −17 eV. A shell may have gaps between its marks, so its centre is a mean and needn't be a level. Weight in a distant band can pull a mark far out, and the centre too.", "The shares of the highest filled and the lowest empty state are means over any states that are degenerate with them. Those within 0.3 eV can differ, since a flatter band nearby can outweigh that state.", "The rest of the states lies in shells that aren't named, such as most elements' outer s, or in no orbital, as between the atoms. Most metals' empty p shells aren't projected on, so their neighbours' counts and shares take in part of that weight.", "The d shell of Sc is wide enough to take in part of the neighbours' states, so its weight in the filled states can be too high.", "These states are calculated without spin–orbit coupling, which would split Bi 6p, Te 5p and Tl 6p, and could mix or swap the make-up of the band edges.", "The remaining notes are on the crystal's structure and ground state.", "Without spin–orbit coupling, the gap in r²SCAN+rVV10 of a compound of Pb, Bi or Po can be far wider than the real one, as it is in PbTe and Bi₂Te₃.", "With spin–orbit coupling a gap in r²SCAN+rVV10 is usually too narrow, so it needn't be nearer the real one than the gap without."], "structure": {"cell": {"a": 7.632, "b": 4.368, "c": 8.323, "beta": 107.47}, "sites": [["Tl", "1a", 0, 0, 0], ["Tl", "1e", 0.5, 0.5, 0], ["Bi", "1f", 0, 0.5, 0.5], ["Sc", "1g", 0.5, 0, 0.5], ["Te", "2m", 0.2549, 0, 0.7171], ["Te", "2n", 0.2774, 0.5, 0.2913]], "relaxed_in": "r²SCAN+rVV10", "starting_structure": "a calculated one from the Alexandria database"}, "values": {"filled_shells": {"Tl 6s": {"electrons_per_atom": 1.9, "centre_eV": -5.51, "lower_mark_eV": -6.8, "upper_mark_eV": -1.6}, "Tl 6p": {"electrons_per_atom": 1.1, "centre_eV": null, "lower_mark_eV": null, "upper_mark_eV": -1.8}, "Bi 6s": {"electrons_per_atom": 2.0, "centre_eV": -11.35, "lower_mark_eV": -13.4, "upper_mark_eV": -5.0}, "Bi 6p": {"electrons_per_atom": 2.5, "centre_eV": null, "lower_mark_eV": null, "upper_mark_eV": -2.4}, "Sc 3d": {"electrons_per_atom": 1.6, "centre_eV": -2.57, "lower_mark_eV": null, "upper_mark_eV": -1.3}, "Te 5s": {"electrons_per_atom": 1.8, "centre_eV": -11.28, "lower_mark_eV": -12.6, "upper_mark_eV": -8.8}, "Te 5p": {"electrons_per_atom": 4.5, "centre_eV": -2.75, "lower_mark_eV": -5.1, "upper_mark_eV": -1.3}}, "shares_within_0.3_eV_of_the_valence_band_top_percent": {"Te 5p": 66, "Tl 6s": 20, "Bi 6p": 5, "Sc 3d": 3, "Te 5s": 2, "Tl 6p": 2, "the rest": 1}, "shares_within_0.3_eV_of_the_conduction_band_bottom_percent": {"Tl 6p": 39, "Bi 6p": 30, "Te 5s": 11, "Sc 3d": 9, "Te 5p": 7, "the rest": 4}, "shares_of_the_highest_filled_state_percent": {"Te 5p": 71, "Tl 6s": 20, "Bi 6p": 6, "Te 5s": 2, "the rest": 1}, "shares_of_the_lowest_empty_state_percent": {"Tl 6p": 46, "Bi 6p": 28, "Te 5s": 16, "Te 5p": 6, "the rest": 4}}, "ground_state": {"method": "r²SCAN+rVV10", "program": "our DFT code", "energy_above_hull_meV_per_atom": 9, "magnetic_order": "none"}, "notes_on_the_results": {"notes": ["Part of Tl 6p lies far down, among the s bands, which pull its lower mark down to −11.6 eV, and can pull its centre too, which comes out at −4.69 eV, so neither is given as a value.", "Part of Bi 6p lies far down, among the s bands, which pull its lower mark down to −9.9 eV, and can pull its centre too, which comes out at −4.31 eV, so neither is given as a value.", "Part of Sc 3d lies far down, among the s bands, which pull its lower mark down to −7.1 eV, so that isn't given as a value.", "The remaining notes are on the crystal's structure and ground state.", "Spin–orbit coupling takes the ground state's density of states at the Fermi level from 0.00 to 0.03 per eV per atom."]}, "run_times": {"this_property": ["Our DFT code, r²SCAN+rVV10 single point with density of states (8 atoms, 112 k-points, 728-point k-mesh for the density of states): 21 s on 16 vCPUs (Intel Xeon)."]}}